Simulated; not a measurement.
{"formula": "Mg(NH3)2Cl2", "space_group": "C2/m", "property": "band gap", "method": {"name": "HSE06, without phonons or spin–orbit coupling, but for the values that name the coupling", "program": "dft"}, "structure": {"cell": {"a": 8.066, "b": 8.049, "c": 3.724, "beta": 90.97}, "sites": [["Mg", "2a", 0, 0, 0], ["N", "4i", 0.2654, 0, 0.0079], ["H", "4i", 0.316, 0, 0.7599], ["H", "8j", 0.1851, 0.3989, 0.8645], ["Cl", "4h", 0, 0.2162, 0.5]], "relaxed_in": "r²SCAN+rVV10", "starting_structure": "a calculated one from the Materials Project"}, "values": {"band_gap_eV": 6.37, "gap_type": "direct", "valence_top_at": "Γ", "conduction_bottom_at": "Γ", "least_direct_gap_eV": 6.37, "band_gap_with_spin_orbit_eV": 6.37}, "ground_state": {"method": "r²SCAN+rVV10", "program": "dft", "energy_above_hull_meV_per_atom": 0, "band_gap_eV": 5.49, "magnetic_order": "none"}, "notes_on_the_results": {"notes": ["Spin–orbit coupling doesn't change the gap in r²SCAN on this structure, and so is taken not to change HSE06's.", "The remaining notes are on the crystal's structure and ground state.", "The crystal's relaxation began in space group C2 with 11 atoms in the primitive cell, and ended within 0.03 Å of the higher symmetry of space group C2/m."], "on_the_method": {"known_error": "In our tests on 19 halides to which it gave over 6 eV, HSE06 was 2 eV narrower than the measured gap on average."}}, "run_times": {"this_property": ["HSE06 single point with band energies (11 atoms, 54 k-points, bands at 1 k-point): 9 s on 16 vCPUs (Intel Xeon).", "r²SCAN single point, 2 runs (11 atoms): 6 s (72 k-points) and 12 s (320 k-points) on 4 vCPUs (Intel Xeon).", "r²SCAN single point with band energies, 2 runs (11 atoms, 72 k-points): 7 s (bands at 5 k-points) and 11 s (bands at 151 k-points) on 4 vCPUs (Intel Xeon).", "r²SCAN+SOC single point with band energies (11 atoms, 72 k-points, with a search for the band edges over many further k-points): 9 s on 16 vCPUs (Intel Xeon).", "Together these used 7.2 vCPU-minutes.", "Of these, the runs added for a study of the band edges with spin–orbit coupling (methods run: r²SCAN, r²SCAN+SOC) used 4.8 vCPU-minutes.", "A calculation may also rest on runs that weren't added for it."]}}